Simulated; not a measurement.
{"formula": "CaPdGa2Al", "space_group": "Imm2", "property": "electric field gradients and quadrupole couplings", "method": {"name": "r²SCAN", "program": "our DFT code", "known_error": "In our tests on 74 crystals, 83 quadrupole couplings of various elements lay typically 10% from the measured ones, and within 25% four times in five, though small ones can be far off."}, "notes": ["The gradients are for atoms at rest. Vzz is the tensor's principal value of largest size. A coupling is the size of eQVzz/h, for the isotope's tabulated quadrupole moment Q (Stone, IAEA, INDC(NDS)-0833, 2021). A site's number counts its element's sites in the structure's order.", "The gradient at Pd is what is left of large parts that cancel. In our repeats of gradients over 0.3 × 10²¹ V/m² that passed our other checks, our DFT code's and VASP's sizes differed by over a quarter at 3 of 36 sites of Pd and 12 of 55 of Pt."], "caution": "Some of these results are doubtful; see the notes after them.", "values": {"sites": {"Ca": {"Vzz_1e21_V_per_m2": 1.91, "asymmetry": 0.02, "isotope": "43Ca", "quadrupole_coupling_size_MHz": 1.88, "highest_NQR_line_MHz": 0.404}, "Pd": {"Vzz_1e21_V_per_m2": 3.52, "asymmetry": 0.98, "isotope": "105Pd", "quadrupole_coupling_size_MHz": 56.1, "highest_NQR_line_MHz": 14.9}, "Ga1": {"Vzz_1e21_V_per_m2": 2.06, "asymmetry": 0.75, "isotope": "69Ga", "quadrupole_coupling_size_MHz": 8.53, "highest_NQR_line_MHz": 4.65}, "Ga2": {"Vzz_1e21_V_per_m2": 2.45, "asymmetry": 0.38, "isotope": "69Ga", "quadrupole_coupling_size_MHz": 10.1, "highest_NQR_line_MHz": 5.19}, "Al": {"Vzz_1e21_V_per_m2": 1.31, "asymmetry": 0.62, "Vzz_axis": "along b", "isotope": "27Al", "quadrupole_coupling_size_MHz": 4.66, "highest_NQR_line_MHz": 1.31}}}, "structure": {"cell": {"a": 4.128, "b": 4.197, "c": 11.055}, "sites": [["Ca", "2a", 0, 0, 0], ["Pd", "2a", 0, 0, 0.3779], ["Ga", "2a", 0, 0, 0.604], ["Ga", "2b", 0, 0.5, 0.2503], ["Al", "2b", 0, 0.5, 0.7511]], "relaxed_in": "r²SCAN", "starting_structure": "a calculated one from the Alexandria database"}, "ground_state": {"method": "r²SCAN", "program": "our DFT code", "energy_above_hull_meV_per_atom": 91, "magnetic_order": "none"}, "notes_on_the_results": {"notes": ["By Löwdin's projections, Al's p orbital along the axis of Vzz holds 0.61 electrons, and the two across it 0.73 each on average. These counts move charge from anions to cations, so they compare only between sites with like neighbours, and to about 0.03 electron. In our tests an imbalance of under 0.2 electron followed the gradient poorly.", "At Ca, Pd, Ga1 and Ga2, a coarser mesh of k-points may change the gradient by up to a quarter, or by 0.04 × 10²¹ V/m² where it is small.", "Where the asymmetry is near 1, Vzz's sign and axis say little."]}, "run_times": {"this_property": ["Our DFT code, r²SCAN single point with electric field gradients (5 atoms, 4,000 k-points): 20 s on 16 vCPUs (AMD EPYC).", "Our DFT code, r²SCAN single point with electric field gradients (5 atoms, 1,944 k-points): 42 s on 4 vCPUs (AMD EPYC).", "Our DFT code, r²SCAN single point (5 atoms, 864 k-points): 29 s on 4 vCPUs (AMD EPYC).", "Together these used 10 vCPU-minutes."]}}